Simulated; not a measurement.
{"formula": "Na2Mg2(C2O4)3·2H2O", "space_group": "P2_1/c", "property": "spin–orbit splittings at the band edges", "method": {"name": "r²SCAN with spin–orbit coupling", "program": "dft", "known_error": "In our tests on 11 semiconductors with no atom heavier than tellurium, r²SCAN's split-off energies were typically 5% under the measured ones (in Carrier and Wei, arXiv:cond-mat/0403409), while its gaps are usually too narrow, and its spin splittings have had only one test against measurement (Sakano et al., arXiv:1205.3005)."}, "notes": ["The bands, and so the gap, were made self-consistent with spin–orbit coupling, with no atom moved.", "The crystal has an inversion, which with time reversal keeps every level twofold, so no band's spins are split.", "Coordinates of k are in the reciprocal axes of the conventional cell.", "The remaining notes are on the crystal's structure and ground state.", "The gap in r²SCAN+rVV10 is typically 20 to 30% too narrow, by our tests."], "values": {"r²SCAN_gap_without_the_coupling_eV": 4.16, "r²SCAN_gap_with_the_coupling_eV": 4.16, "valence_top_at": "Γ", "conduction_bottom_at": "near k = (0.08, 0, 0.17)", "valence_spin_splitting_meV": 0, "valence_spin_splitting_coefficient_α_eV_Å": 0, "conduction_spin_splitting_meV": 0, "conduction_spin_splitting_coefficient_α_eV_Å": 0}, "structure": {"cell": {"a": 5.84, "b": 15.516, "c": 6.809, "beta": 100.51}, "sites": [["Na", "4e", 0.0342, 0.1827, 0.1913], ["Mg", "4e", 0.2312, 0.1001, 0.79], ["H", "4e", 0.3356, 0.0271, 0.1472], ["H", "4e", 0.4615, 0.1189, 0.1577], ["C", "4e", 0.0039, 0.5371, 0.076], ["C", "4e", 0.297, 0.6486, 0.7111], ["C", "4e", 0.4434, 0.7327, 0.7375], ["O", "4e", 0.08, 0.6567, 0.6712], ["O", "4e", 0.1038, 0.1045, 0.4867], ["O", "4e", 0.1155, 0.5244, 0.2492], ["O", "4e", 0.3225, 0.0859, 0.093], ["O", "4e", 0.346, 0.2241, 0.7781], ["O", "4e", 0.346, 0.6992, 0.2734], ["O", "4e", 0.4123, 0.5797, 0.7312]], "relaxed_in": "r²SCAN+rVV10", "starting_structure": "a measured one from the Crystallography Open Database"}, "ground_state": {"method": "r²SCAN+rVV10", "program": "dft", "energy_above_hull_meV_per_atom": 72, "magnetic_order": "none"}, "notes_on_the_results": {"notes": ["Without the coupling, neither edge is a threefold level that lies clear of the other bands, so no split-off energy is given."]}, "run_times": {"this_property": ["r²SCAN single point, 2 runs (56 atoms): 8 s (16 k-points) and 22 s (72 k-points) on 16 vCPUs (AMD EPYC).", "r²SCAN single point with band energies, 3 runs (56 atoms, 16 k-points): from 12 s (bands at 10 k-points) to 25 s (bands at 58 k-points) on 16 vCPUs (AMD EPYC), summing to 55 s.", "r²SCAN+SOC single point with band energies (56 atoms, 16 k-points, with a search for the band edges over many further k-points): 39 s on 16 vCPUs (AMD EPYC).", "Together these used 33 vCPU-minutes."]}}